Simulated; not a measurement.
{"formula": "ZrTe", "space_group": "P-6m2", "property": "dilute substitutional solute", "of": {"solute": "Al"}, "method": {"name": "r²SCAN supercell, relaxed in a fixed cell and corrected for its strain", "program": "dft", "known_error": "In pure non-magnetic metals, plain r²SCAN missed 22 measured heats of solution by 0.13 eV on average and up to 0.5, 32 changes of volume by 0.6 Å³ and up to 3.8, with transition metals' the worst, and 18 bindings with a vacancy by 0.07 eV and up to 0.2, and all three heats at saturation were 0.3 to 0.7 eV too high; no compound was checked."}, "notes": ["One atom of Al took the place of one of Te or Zr in a supercell of 54 atoms that repeats every 11.4 Å, and the atoms were relaxed in the fixed cell. Each of two unlike sites was calculated.", "The values leave out spin–orbit coupling."], "caution": "Some of these results are doubtful; see the notes after them.", "structure": {"cell": {"a": 3.806, "c": 3.869}, "sites": [["Zr", "1a", 0, 0, 0], ["Te", "1d", "1/3", "2/3", 0.5]], "relaxed_in": "r²SCAN", "starting_structure": "a measured one from the Crystallography Open Database"}, "values": {"replaces": "Te", "heat_of_solution_from_its_element_eV": 1.02, "chemical_potential_of_the_replaced_atom_for_that_heat_from_its_element_eV": -1.75, "heat_of_solution_at_saturation_eV": 1.82, "change_of_volume_Å3_per_solute_atom": -2.4}, "ground_state": {"method": "r²SCAN", "program": "dft", "energy_above_hull_meV_per_atom": 0, "magnetic_order": "none"}, "notes_on_the_results": {"notes": ["Its heat of solution on Te is 1.02 eV, counted from fcc Al (space group Fm-3m). That is for the growth of the host that favours the solute most, with a chemical potential, counted from the element at 0 K, of −1.75 eV for Te, in equilibrium with solid Zr₅Te₄ from the Materials Project. The heat would be 2.24 eV on Zr, in the growth that favours each. So those differences needn't be site preferences. The Al prefers the site of Te to that of Zr by 1.63 eV where the host is grown poorest in Te, and the site of Te to that of Zr by 0.81 eV where it is poorest in Zr. At saturation the heat on Te is 1.82 eV, with chemical potentials, counted from the elements at 0 K, of −0.69 eV for Al and −1.64 eV for Te, in equilibrium with solid ZrAl₂ from the Materials Project and solid Zr₅Al₂Te₂ (structure by analogy). That heat depends on how stable solid Zr₅Al₂Te₂ really is, for which only a predicted structure was used. The higher the heat at saturation, the less dissolves.", "With the Al on Te, relaxing moves the nearest atoms: 6 Zr by 0.07 Å inwards. The Al stays on the site, and as nearest neighbours has 6 Zr at 2.85 Å. By the cell's stress and the host's bulk modulus, each atom of Al would shrink the crystal by 2.4 Å³, or 10% of a mean atom's volume. This state has no moments, and no run started with one on the solute.", "On Zr the Al would change the volume by +2.7 Å³, and has 6 Te at 2.93 Å.", "No site between the atoms was calculated. Each cell was relaxed again after the Al had been pushed 0.3 Å off its place, so that no symmetry could hold it. That gained no more than 0.02 eV. A lower form may still have been missed. Zero-point motion and the entropy of vibrations are left out.", "Only the neutral solute was calculated. The host's bands only touch or overlap slightly, so the real crystal may have a gap, and a charged solute may then cost less.", "The remaining notes are on the crystal's structure and ground state.", "The ground state's bands, in r²SCAN, touch or overlap only slightly, and that functional can close a real gap."]}, "run_times": {"this_property": ["Choice of a supercell: 4 s on 16 vCPUs (AMD EPYC).", "r²SCAN single point, 3 runs (2 atoms, 15×15×15 k-mesh): 7 to 9 s each on 4 vCPUs (AMD EPYC), summing to 25 s.", "r²SCAN single point, 4 runs (54 atoms): from 50 s (3×3×3 k-mesh, spin-polarised) to 68 s (5×5×5 k-mesh) on 16 vCPUs (AMD EPYC), summing to 4.0 min.", "r²SCAN relaxation in a fixed cell, 6 runs (54 atoms, 3×3×3 k-mesh): from 34 s (3 steps) to 2.3 min (7 steps) on 16 vCPUs (AMD EPYC), summing to 6.5 min.", "Together these used 2.9 vCPU-hours.", "Its runs, timed or not, include those on the perfect crystal, but not any shared ones behind its elements' energies and its competing phases."]}}